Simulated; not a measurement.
{"formula": "NaHg2F8", "space_group": "C2/m", "property": "magnetic ground state among collinear orders", "method": {"name": "r²SCAN+rVV10", "program": "dft", "known_error": "On oxides and halides that come out as metals without a U in our tests, it told rightly whether a magnet has a net moment or is an antiferromagnet in 25 of 44, and gave moments to 32 of 38 that have no magnetic order. Its competing phases and elements may have used any of our builds. Put on one zero, their energies agreed within 0.13 meV per atom in nine of ten, but about one magnetic run in fifty ended in another state."}, "notes": ["The moments are spins alone, and a site's is that within a sphere whose radius is about 0.4 of its atom's shortest bond.", "A label such as F1 counts that element's sites, in the structure's order.", "The values with spin–orbit coupling rest on a further run, with no atom moved and the spins started along c. All the others leave it out.", "Without a U, r²SCAN+rVV10 can turn an insulating oxide or halide with moments into a metal.", "r²SCAN+rVV10 can give a metal moments that are too large, or that the real one lacks, and can choose the wrong order."], "caution": "Some of these results are doubtful; see the notes after them.", "values": {"magnetic_order": "antiferromagnetic", "kind_of_order_is_decided_in_this_method": false, "net_moment_μB_per_formula_unit": 0.0, "site_moments_μB": {"Hg": [0.16, -0.16], "F1": [0.09, -0.09], "F2": [0.07, -0.07], "F3": [0.07, -0.07]}, "with_spin_orbit": {"sizes_of_spin_moments_μB": {"Hg": 0.16}}, "without_it_on_the_same_k_points": {"sizes_of_spin_moments_μB": {"Hg": 0.16}}, "list_of_orders": [{"order": "spins opposed in none of the Hg–Hg pairs at 3.77 Å, none at 4.11 Å and all at 4.47 Å", "energy_meV_per_magnetic_atom": -5.1}, {"order": "the ground state's order (spins opposed in all of the Hg–Hg pairs at 3.77 Å, none at 4.11 Å and all at 4.47 Å)", "energy_meV_per_magnetic_atom": -5.1}, {"order": "spins opposed in all of the Hg–Hg pairs at 3.77 Å, all at 4.11 Å and none at 4.47 Å", "energy_meV_per_magnetic_atom": -3.5}, {"order": "spins opposed in none of the Hg–Hg pairs at 3.77 Å, all at 4.11 Å and none at 4.47 Å", "energy_meV_per_magnetic_atom": -3.5}, {"order": "parallel spins", "energy_meV_per_magnetic_atom": 0}]}, "structure": {"cell": {"a": 9.53, "b": 6.537, "c": 5.198, "beta": 103.86}, "sites": [["Na", "2a", 0, 0, 0], ["Hg", "4i", 0.3289, 0, 0.7278], ["F", "4i", 0.1196, 0, 0.692], ["F", "4i", 0.458, 0, 0.2322], ["F", "8j", 0.174, 0.1968, 0.2497]], "relaxed_in": "r²SCAN+rVV10", "starting_structure": "a calculated one from the Alexandria database"}, "ground_state": {"method": "r²SCAN+rVV10", "program": "dft", "energy_above_hull_meV_per_atom": 44}, "notes_on_the_results": {"notes": ["By their coarse meshes of k-points, the list's energies can be several meV off.", "The magnetic order is undecided, since the lowest states are too close to rank with confidence. One of them has a net moment of 1.0 μB per formula unit, and the values are for another. Spins are opposed in all of the Hg–Hg pairs at 3.77 Å and in none at 4.10 Å. The spins form alternating (011) layers, 2.0 Å apart.", "This is the lowest state found from 18 collinear starts. The list's distances and energies, per Hg, are from rougher runs with fewer k-points, on the structure relaxed from parallel spins. With the two compared states relaxed and with the full k-points, this state lies 2.2 meV per Hg below parallel spins. The list leaves out further states, from +0.2 up.", "The ground state's Fermi level lies about 0.3 eV above a gap of about 1.4 eV, with 2 electrons between them for every 22 atoms."]}}